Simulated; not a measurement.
{"formula": "HgCd7Te8", "space_group": "F-43m", "property": "point defect", "of": {"defect": "Mn on Cd's site", "site": ["Cd", "24g", 0.0003, 0.25, 0.25]}, "method": {"name": "r²SCAN+rVV10 supercell at one k-point, searched from several starting structures in PBEsol, corrected for its size, and set against HSE06's band edges, with the energies of the states that are stable or nearly so from a larger supercell of 128 atoms", "program": "VASP 6.6.1, with our DFT code for the band edges and the permittivity, and pydefect 0.10.1 for the correction", "known_error": "Twenty-nine levels of Ti to Cu, nearly all in tetrahedral semiconductors, were 0.2 eV from measured ones on average, but both in gaps of over 3.5 eV were 0.8 too high; formation energies were 0.5 eV off for Schottky and Frenkel pairs, nearly all in halides, and a like calculation of neutral oxygen vacancies was 0.8 eV off; those tests had no larger supercell."}, "notes": ["Where Mn has a partly filled d or f shell, its levels are less sure, since r²SCAN misplaces such a shell.", "Only the nearest neighbours are listed, so longer bonds may be left out. An element's sites are numbered in the order in which the structure lists them.", "The remaining notes are on the crystal's structure and ground state.", "Without spin–orbit coupling, a narrow gap in r²SCAN+rVV10 of a compound of Sb, Te, Hg or Tl can be too wide as well as too narrow.", "With spin–orbit coupling a gap in r²SCAN+rVV10 is usually too narrow, so it needn't be nearer the real one than the gap without."], "caution": "Some of these results are doubtful; see the notes after them.", "values": {"host_band_gap_eV": 1.28, "stable_charges": [0], "transition_levels": [], "formation_energy_with_fermi_level_at_valence_band_top_eV": {"0": 0.08}, "formation_energy_with_fermi_level_in_mid_gap_eV": 0.08, "growth_for_these_energies": {"favours_the_defect": "most", "chemical_potentials_from_elements_at_0_K_eV": {"Mn": -0.81, "Cd": -0.71}, "in_equilibrium_with": ["solid CdTe from the Materials Project", "solid MnTe from our own calculations"]}, "unpaired_electrons": {"0": 5}}, "structure": {"cell": {"a": 13.037}, "sites": [["Hg", "4a", 0, 0, 0], ["Cd", "4b", 0.5, 0.5, 0.5], ["Cd", "24g", 0.0003, 0.25, 0.25], ["Te", "16e", 0.375, 0.375, 0.375], ["Te", "16e", 0.8747, 0.8747, 0.8747]], "relaxed_in": "r²SCAN+rVV10", "starting_structure": "an ordered model of a disordered alloy, made by putting other elements into a structure from the Materials Project or the Crystallography Open Database and relaxing it with the learned potential PET-OMat"}, "ground_state": {"method": "r²SCAN+rVV10", "program": "our DFT code", "energy_above_hull_meV_per_atom": 2, "magnetic_order": "none"}, "notes_on_the_results": {"notes": ["Charges from +3 to −1 were calculated, in a supercell of 64 atoms whose images lie 13.0 Å apart. There, at one mean-value k-point, away from Γ, VASP relaxed 59 defect structures with PBEsol, and then, with r²SCAN+rVV10, the best at each charge that the defect held. A relaxation stops, often at its first step in the second functional, once it is predicted to gain under 4 meV more in the first or 8 meV in the second, and that gain is counted. One that runs out of steps may have up to 50 meV left. The size correction (after Kumagai and Oba) uses a static permittivity of 11.7. Each of two sites of Cd had its own search through the charges. The numbers here are for the site Cd2, on which the defect costs least in r²SCAN+rVV10, to within 0.05 eV, at a charge of 0.", "Aligned by the mean electrostatic potential, HSE06's valence-band top lies 0.22 eV below r²SCAN+rVV10's, and its conduction-band bottom 0.21 eV above r²SCAN+rVV10's, whose gap is 0.85 eV with the supercell's settings. These values leave out spin–orbit coupling, which narrows the ground state's gap by 0.25 eV. Unless it is said below, a deep level stays put while those edges move, so its depth changes by that edge's shift.", "With r²SCAN+rVV10, VASP also relaxed the states that are stable or nearly so in a larger supercell, of 128 atoms whose images lie 18.4 Å apart, and corrected them likewise. That changed their energies by +0.01 eV at 0. The results include those changes, while the structures and any other state's energy are the first cell's. Counting from the valence-band top, the first cell alone gave no level in the gap.", "The defect is neutral at every Fermi level, with no level in the gap.", "At a charge of 0, with five unpaired electrons and 97% of the atoms' spin on one Mn, it has 4 Te at 2.73 Å, where Cd had 4 Te at 2.82 Å.", "These energies put the crystal 2 meV per atom above its competing phases of other formulas, which is within the functional's error, so it is taken as level with them, which narrows the chemical potentials' range or fixes them.", "The levels on the other site are only for information, and are from r²SCAN+rVV10's energies in the first supercell, counted from HSE06's valence-band top. On Cd1 it costs 0.01 eV more in mid-gap, and has no level in the gap.", "These numbers aren't settled, and are only for information. With the Fermi level at the valence-band top, the formation energy came out at 2.99 eV at a charge of +3.", "With the Fermi level at the valence-band top, the formation energy is 2.11 eV at a charge of +2 and 1.82 eV at +1. By these runs those charges are never stable, and in a larger cell the defect may not keep them.", "Elemental Mn is taken as antiferromagnetic, body-centred cubic δ-Mn. That came out below α-Mn, the real form at room temperature, in the collinear magnetic orders that we calculated.", "The remaining notes are on the crystal's structure and ground state.", "The ground state's band edges weren't searched for again with spin–orbit coupling, so its gap with that may be too wide."]}, "run_times": {"this_property": ["Our DFT code, r²SCAN single point, 2 runs (16 atoms): 5 s (16 k-points) and 16 s (4×4×4 k-mesh) on 4 vCPUs (AMD EPYC).", "Our DFT code, r²SCAN single point with band energies (16 atoms, 4×4×4 k-mesh, bands at 20 k-points): 15 s on 16 vCPUs (AMD EPYC).", "Our DFT code, r²SCAN single point with band energies, 2 runs (16 atoms, 4×4×4 k-mesh): 23 s (bands at 2 k-points) and 26 s (bands at 4 k-points) on 4 vCPUs (AMD EPYC).", "Our DFT code, HSE06 single point with band energies (16 atoms, 3×3×3 k-mesh, bands at 1 k-point): 93 s on 16 vCPUs (AMD EPYC).", "Our DFT code, r²SCAN DFPT Γ-point phonons, permittivity and Born charges with their ground state (16 atoms, 4×4×4 k-mesh, further k-points of its own for the field's response): 3.0 min on 16 vCPUs (AMD EPYC).", "pydefect, finite-size charge corrections, 66 runs: 2 to 4 s each on 4 vCPUs, summing to 2.4 min.", "Its runs, timed or not, include those on the perfect crystal, and any on an element, but not those behind its hull of competing phases."]}}